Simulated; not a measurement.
{"step": "CHNH* → CNH* + H*", "face": "ZrSi₂(021)", "about": "Part of a network of reactions for the thermal atomic layer deposition of ZrSi2 on itself. The slab was cut from the crystal at rev-vdW-DF2's lattice (a = 3.698, b = 14.789, c = 3.674 Å), and is 8.9 Å thick, with its lowest 56% of atoms held and Si outermost. In rev-vdW-DF2 it had the lowest surface energy, by only 2.8%, of 36 endings of 9 low-index faces that aren't polar, each in its smallest cell, at chemical potentials midway between those of the film's equilibria with its two neighbouring solids. In rev-vdW-DF2's tests of this slab with Cl, CO and an adatom, a finer k-mesh than the energies' moved an energy of adsorption by up to 0.02 eV (1.3%), a wider cell (where the site was the same) by 0.03 eV (2.3%), and more held layers by 0.10 eV (7.1%), where the percentages are of those energies' mean size. By rev-vdW-DF2's static energies this ending would take up more Si even at the film's Si-poor limit, so a lone fragment here binds to a face that would probably be partly covered.", "method": "Plane-wave PAW DFT in our DFT code. rev-vdW-DF2 made the structures and vibrations, from starts that learned potentials proposed, and r²SCAN+rVV10, optB88-vdW and RPBE are single points on those structures. optB88-vdW is close kin to rev-vdW-DF2, so their agreement shows little, and RPBE has no dispersion, so it binds large fragments too weakly. A star marks what is adsorbed. Each fragment is alone in its cell on a clean face, where a film that grows is crowded and rough. Energies are electronic, with no zero-point energy unless they say so. The slab is Zr18Si36, with its lowest 30 atoms held, in a cell of 0.92 nm² by 25 Å, with a dipole correction. Its k-mesh is 2×2 shifted for structures and 3×3 for energies, which are extrapolated from a Gaussian smearing of 0.2 eV. Each energy had a search for lower electronic states. rev-vdW-DF2's also tested for a magnet, and the other methods have spin only where it found one. Wavenumbers are with the slab held still, so by the reduced mass the stretch of a bond to one of its atoms is too low, by up to about half where that atom is much the lighter. Reactants and products are each at their lowest found, and apart, from runs that aren't among those timed here. Atoms count as bonded within 1.22 times the sum of their covalent radii plus 0.1 Å, and hollows of different stacking aren't told apart.", "search": "The learned potential PET-MAD began 18 scans and 40 guesses with the bonds half made, and refined the lowest, which it also tried at 24 other places. Another learned potential climbed from 32 copies of the lowest tops. DFT tried 2 of the lowest paths, and a lower one may exist. Moves between sites and conformers are taken to be faster than the step. One calculator jumped between all these structures, which is the likely cause of any warning on its trajectory's energy.", "known_errors": ["Against 15 barriers of small molecules on Ru, Rh, Ir and NiAl, derived from measurements (three are those of functionals that match molecular beams, one of them RPBE), the mean absolute error was 0.41 eV (46% of the mean size) in rev-vdW-DF2, 0.50 (55%) in r²SCAN+rVV10, 0.35 (39%) in optB88-vdW and 0.16 (18%) in RPBE. On average rev-vdW-DF2 put the 7 from the gas 0.56 eV (77%) too low, the 5 splittings on the surface 0.29 eV (31%) too low and the 3 recombinations 0.28 eV (22%) too high. In rev-vdW-DF2, 29 differences between them of over 0.2 eV (0.87 on average) were 58% off, and 86% had the right sign. So rev-vdW-DF2 missed our pass mark (0.2 eV and 25%, with differences under 50% off and 85% right in sign). RPBE met it. Trends between faces are barely tested. No measured case had a halogen, a precursor or a large ligand, or was on Mo or a silicide.", "A random 162 steps were searched again on PET-MAD alone, about three times as hard and from another seed. In rev-vdW-DF2 its top was over 0.1 eV lower (about 14% of a typical barrier) in 24, and that much higher in 11. Only 10 of the lower ones were converged saddles that lead to the products, and those were at most 0.5 eV lower.", "As a test of the program alone, VASP made r²SCAN+rVV10 single points on the same structures for 1099 steps of smaller fragments without spin. Its barriers differed from our DFT code's by a mean 0.004 eV (0.6% of their mean size), and by at most 0.03."], "outcome": "The top is a saddle that was converged on DFT's forces, with a negative curvature along its mode. DFT relaxations from its two sides gave the structures before and after it. Those could stop at 0.05 eV/Å, so either may be a shelf and no true minimum.", "top_above_the_reactants_eV": {"rev-vdW-DF2": 0.96, "r²SCAN+rVV10": 1.07, "optB88-vdW": 1.06, "RPBE": 1.18, "range": "0.22 eV, 21% of their mean size (0.11 eV without RPBE)"}, "reaction_energy_eV": {"rev-vdW-DF2": 0.26, "r²SCAN+rVV10": 0.23, "optB88-vdW": 0.3, "RPBE": 0.52, "range": "0.29 eV, 89% of their mean size (0.07 eV without RPBE)", "signs": "agree"}, "rates": {"about": "By transition-state theory, at kT/h over the highest in free energy of the top and the two sides, with no tunnelling, diffusion or count of equivalent paths. Where two fragments meet, a constant is per site, and is to be multiplied by both coverages. The adsorbate's atoms vibrate harmonically on a rigid slab, with imaginary modes and those under 50 cm⁻¹ raised to that, which understates the entropy of what is loosely bound.", "°C": [200, 300, 400], "forward": {"rev-vdW-DF2_zero_point_change_to_the_top_eV": -0.17, "rev-vdW-DF2_prefactor_over_the_top_at_300_°C_per_s": "2.5e+12", "log10_rate_constant_per_s": {"rev-vdW-DF2": [4.0, 5.5, 6.5], "r²SCAN+rVV10": [2.8, 4.5, 5.7], "optB88-vdW": [2.8, 4.5, 5.8], "RPBE": [1.6, 3.5, 4.9], "range": [2.4, 2.0, 1.6], "range_without_RPBE": [1.2, 1.0, 0.8]}}, "backward": {"rev-vdW-DF2_zero_point_change_to_the_top_eV": -0.04, "rev-vdW-DF2_prefactor_over_the_top_at_300_°C_per_s": "7.3e+12", "log10_rate_constant_per_s": {"rev-vdW-DF2": [5.9, 7.1, 8.0], "r²SCAN+rVV10": [4.4, 5.9, 6.9], "optB88-vdW": [5.2, 6.5, 7.5], "RPBE": [6.2, 7.4, 8.3], "range": [1.8, 1.5, 1.4], "range_without_RPBE": [1.5, 1.2, 1.1]}}}, "in_rev-vdW-DF2": {"apart": {"CHNH*": "C to 1 Si; N to 1 Zr", "CNH*": "C to 1 Si and 2 Zr; N to 1 Si and 1 Zr", "H*": "H to 1 Si and 1 Zr"}, "along_the_path": {"before": {"eV_against_the_top_on_the_structures_mesh": -0.52, "parting_C1–H2_Å": 1.11, "bonded": "C to 1 Si and 2 Zr; N to 1 Si and 1 Zr"}, "top": {"eV_against_the_top_on_the_structures_mesh": 0.0, "parting_C1–H2_Å": 1.57, "bonded": "C to 1 Si and 2 Zr; H to 1 Si and 1 Zr; N to 1 Si and 1 Zr"}, "after": {"eV_against_the_top_on_the_structures_mesh": -0.44, "parting_C1–H2_Å": 2.59, "bonded": "C to 1 Si and 2 Zr; H to 1 Si and 1 Zr; N to 1 Si and 1 Zr"}}, "at_the_top": {"bonds_to_the_slab_Å": {"C1–Si(s)": [1.93], "C1–Zr(s)": [2.34, 2.35], "H2–Si(s)": [1.88], "H2–Zr(s)": [2.0], "N3–Si(s)": [1.92], "N3–Zr(s)": [2.29]}, "own_bonds_Å": {"C1–N3": 1.43, "N3–H4": 1.02}, "bader_charge_e": -1.97, "bader_charges_e": {"C1": -0.8, "H2": -0.18, "N3": -1.38, "H4": 0.39}, "work_function_eV": {"clean": 4.95, "with_it": 4.47}, "d_band_centre_of_the_bonded_atoms_when_clean_eV": 1.31, "largest_move_of_a_slab_atom_Å": 0.26, "wavenumbers_cm-1": "1100i 292 368 396 495 543 594 844 985 1207 1428 3381", "structure_Å": "C1 0.00 0.00 0.37; H2 1.52 0.39 0.39; N3 0.17 -1.39 0.68; H4 -0.27 -1.72 1.54; Zr(s) -1.13 -1.32 -1.21; Zr(s) 0.92 1.59 -1.09; Si(s) -1.58 1.10 0.23; Si(s) 3.17 0.16 -0.48; Si(s) 1.14 -2.65 -0.39"}}, "run_times": ["a search for a fragment's poses with the learned potential PET-MAD (58 atoms): 185 s on 16 vCPUs (Intel Xeon).", "a search for a step's saddles with the learned potential PET-MAD (58 atoms): 230 s on 16 vCPUs (AMD EPYC).", "rev-vdW-DF2 search for a saddle and its ends in our DFT code, with the learned potential PET-MAD choosing the steps (58 atoms): 343 s on 16 vCPUs (Intel Xeon).", "rev-vdW-DF2 relaxation of a slab in our DFT code (54 atoms): 18 s on 16 vCPUs (AMD EPYC).", "rev-vdW-DF2 single point on a slab in our DFT code, with a search for lower electronic states, 3 runs (54 to 58 atoms): 11 to 108 s each on 16 vCPUs (AMD EPYC).", "r²SCAN+rVV10 single point on a slab in our DFT code, with a search for lower electronic states, 2 runs (54 to 58 atoms): 105 to 127 s each on 16 vCPUs (AMD EPYC, Intel Xeon).", "optB88-vdW single point on a slab in our DFT code, with a search for lower electronic states, 2 runs (54 to 58 atoms): 32 to 50 s each on 16 vCPUs (AMD EPYC, Intel Xeon).", "RPBE single point on a slab in our DFT code, with a search for lower electronic states, 2 runs (54 to 58 atoms): 13 to 16 s each on 16 vCPUs (AMD EPYC).", "searches for saddles and their ends with a learned potential, and not DFT (58 atoms): 20 s on one shared H100.", "rev-vdW-DF2 force constants of an adsorbate by finite differences in our DFT code (58 atoms): 428 s on 16 vCPUs (Intel Xeon)."]}